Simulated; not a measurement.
{"formula": "C11H9N5S", "space_group": "P-1", "property": "spin–orbit splittings at the band edges", "method": {"name": "r²SCAN with spin–orbit coupling", "program": "dft", "known_error": "In our tests on 11 semiconductors with no atom heavier than tellurium, r²SCAN's split-off energies were typically 5% under the measured ones (in Carrier and Wei, arXiv:cond-mat/0403409), while its gaps are usually too narrow, and its spin splittings have had only one test against measurement (Sakano et al., arXiv:1205.3005)."}, "notes": ["The bands, and so the gap, were made self-consistent with spin–orbit coupling, with no atom moved.", "The crystal has an inversion, which with time reversal keeps every level twofold, so no band's spins are split.", "Coordinates of k are in the reciprocal axes of the conventional cell."], "caution": "The crystal's structure or ground state is in some doubt; see the notes after the results.", "values": {"r²SCAN_gap_without_the_coupling_eV": 1.77, "r²SCAN_gap_with_the_coupling_eV": 1.77, "valence_top_at": "near k = (−0.5, 0.5, 0.46)", "conduction_bottom_at": "zone-boundary point k = (0, 0.5, 0)", "valence_spin_splitting_meV": 0, "valence_spin_splitting_coefficient_α_eV_Å": 0, "conduction_spin_splitting_meV": 0, "conduction_spin_splitting_coefficient_α_eV_Å": 0}, "structure": {"cell": {"a": 6.665, "b": 7.62, "c": 11.279, "alpha": 91.15, "beta": 94.48, "gamma": 104.72}, "sites": [["C", "2i", 0.1027, 0.3201, 0.1751], ["C", "2i", 0.1666, 0.5197, 0.1857], ["C", "2i", 0.2214, 0.2986, 0.5863], ["C", "2i", 0.2246, 0.1937, 0.6841], ["C", "2i", 0.2629, 0.8019, 0.2716], ["C", "2i", 0.2748, 0.4885, 0.5998], ["C", "2i", 0.275, 0.6022, 0.4973], ["C", "2i", 0.2777, 0.2778, 0.7982], ["C", "2i", 0.28, 0.1681, 0.8981], ["C", "2i", 0.3299, 0.4676, 0.8132], ["C", "2i", 0.3306, 0.5714, 0.7138], ["H", "2i", 0.0234, 0.7319, 0.7686], ["H", "2i", 0.0498, 0.2787, 0.0829], ["H", "2i", 0.1787, 0.2345, 0.4982], ["H", "2i", 0.1854, 0.0471, 0.6733], ["H", "2i", 0.2298, 0.2607, 0.2052], ["H", "2i", 0.2664, 0.9107, 0.1001], ["H", "2i", 0.3281, 0.7491, 0.5109], ["H", "2i", 0.3669, 0.5315, 0.9017], ["H", "2i", 0.3765, 0.7185, 0.7237], ["N", "2i", 0.1854, 0.6299, 0.0984], ["N", "2i", 0.2132, 0.5217, 0.3948], ["N", "2i", 0.2148, 0.6165, 0.2941], ["N", "2i", 0.2433, 0.7997, 0.152], ["N", "2i", 0.2822, 0.0768, 0.9786], ["S", "2i", 0.3252, 0.9834, 0.3647]], "relaxed_in": "r²SCAN+rVV10", "starting_structure": "a measured one from the Crystallography Open Database"}, "ground_state": {"method": "r²SCAN+rVV10", "program": "dft", "energy_above_hull_meV_per_atom": 277, "magnetic_order": "none"}, "notes_on_the_results": {"notes": ["Without the coupling, neither edge is a threefold level that lies clear of the other bands, so no split-off energy is given.", "The remaining notes are on the crystal's structure and ground state.", "Its volume ends 6% smaller than in the measured structure from which it began. The calculation leaves out thermal and zero-point expansion.", "In our tests on crystals of molecules, so narrow a gap in r²SCAN+rVV10 was typically 25 to 40% narrower than HSE06's, which may itself be too narrow."]}, "run_times": {"this_property": ["r²SCAN single point, 2 runs (52 atoms): 6 s (18 k-points) and 20 s (80 k-points) on 16 vCPUs.", "r²SCAN single point with band energies, 2 runs (52 atoms, 18 k-points): 21 s (bands at 62 k-points) and 28 s (bands at 104 k-points) on 16 vCPUs (Intel Xeon).", "r²SCAN+SOC single point with band energies (52 atoms, 18 k-points, with a search for the band edges over many further k-points): 52 s on 16 vCPUs (Intel Xeon).", "Together these used 34 vCPU-minutes."]}}